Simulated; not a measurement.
{"material": "amorphous Si₈₆Ba₁₄ oxynitride with 57% N", "family": "silicate glasses and oxynitrides", "design": {"base": "Si", "second": "Ba", "second_percent": 14, "third": null, "third_percent": 0, "fourth": null, "fourth_percent": 0, "nitrogen": 57}, "nominal_atomic_percent": {"Ba": 5.72, "N": 33.71, "O": 25.43, "Si": 35.14}, "method": "One cell of this glass, which learned potentials quenched from the melt and DFT then relaxed. One cell's values scatter about the glass's. Springs kept the hot anions from pairing. So fast a quench leaves more disorder than a real glass has, and the composition may really crystallise or unmix. VASP then calculated the cells in r²SCAN+rVV10 at one k-point, without spin. A cell counts as relaxed if no force is over 0.15 eV/Å. A learned potential proposes how the ions follow a strain or a field, and directions in which it slides are pinned. That can leave one cell's modulus a fifth too high. The moduli are Voigt's averages, an upper bound. Neighbours are counted within 1.32 times the cation's usual distance to its three nearest anions, and their means are over the cations. The mean bond length averages each kind of bond's median. The formation energy is from the elements' crystals and molecules, whose runs had their own cutoff and k-meshes, with no correction. The electrons' responses are plain r²SCAN's. The spectrum is of independent electrons on a finer mesh, with the empty bands raised by HSE06's shift. Tauc's line is fitted where α is 30,000 to 200,000 per cm, and no gap is given where it ends well below the cells' lowest transitions. The index is at 633 nm, from ε∞ in a finite field, with that spectrum's dispersion.", "check_against_measurements": {"summary": "Against measurements on dense films and bulk glasses of oxides and oxynitrides, this method's mean error, and its root-mean-square error in a change, were: density 1% low and 5% (45 cases); Young's modulus 18% low and 21% (29 cases); index 1% high and 3% (34 cases); dielectric constant κ 3% low and 37% (76 cases); Tauc gap 13% low and 23% (31 cases, and 1 with no value). Over amorphous materials of all sorts, they were 1% high and 2% for 50 bond lengths, and 1% high and 13% for 53 coordination numbers. No formation energy or thermal conductivity was compared.", "properties": {"density": {"bar": "met", "least_change_taken_as_resolved": "12%"}, "Young's modulus": {"bar": "missed, with an error in a change of 21% (23% among films), against a bar of 11% and 64% for predicting no change", "least_change_taken_as_resolved": "26%"}, "refractive index": {"bar": "missed, with an error in a change of 4.1% among films, against a bar of 3.5% and 19% for predicting no change", "least_change_taken_as_resolved": "7%"}, "dielectric constant κ": {"bar": "missed, with an error in a change of 37% (45% among films), against a bar of 15% and 90% for predicting no change", "least_change_taken_as_resolved": "45%"}, "Tauc gap": {"bar": "missed, with an error in a change of 23%, against a bar of 9% and 39% for predicting no change", "least_change_taken_as_resolved": "26%"}, "mean bond length": {"bar": "missed, with an error in a change of 2.7% among films, against a bar of 2% and 22% for predicting no change", "least_change_taken_as_resolved": "4%"}, "mean coordination number": {"bar": "missed, with an error in a change of 13% (15% among films), against a bar of 10% and 69% for predicting no change", "least_change_taken_as_resolved": "17%"}}}, "atoms_in_the_cell": {"Ba": 6, "N": 34, "O": 25, "Si": 35}, "density_g_per_cm3": 3.366, "youngs_modulus_gpa": 133.254, "mean_coordination": 4.659, "mean_bond_length_angstrom": 2.063, "formation_energy_ev_per_atom": -1.853, "bulk_modulus_gpa": 91.017, "shear_modulus_gpa": 53.047, "failures": [], "structure_from_the_learned_potential": {"cubic_cell_side_angstrom": 10.985, "positions_angstrom": {"Ba": [[7.828, 8.694, 6.02], [4.681, 9.474, 2.408], [4.09, 7.508, 8.004], [3.809, 2.203, 0.967], [1.394, 4.314, 3.338], [0.526, 1.436, 5.457]], "N": [[2.28, 8.828, 5.734], [1.348, 1.585, 2.364], [7.883, 9.57, 3.308], [0.621, 5.576, 0.98], [7.739, 1.363, 2.032], [7.0, 0.626, 4.758], [0.339, 2.813, 10.934], [5.126, 7.063, 0.858], [9.913, 9.076, 10.039], [6.702, 6.552, 7.253], [1.723, 2.264, 8.56], [4.166, 2.696, 8.427], [2.809, 0.488, 6.786], [3.525, 0.168, 9.615], [2.596, 4.373, 10.261], [7.275, 7.537, 9.735], [2.711, 5.915, 5.205], [1.818, 8.916, 9.333], [5.103, 9.683, 6.279], [10.455, 0.294, 1.149], [8.41, 0.119, 7.159], [3.985, 0.212, 4.531], [7.194, 2.258, 8.262], [4.153, 7.578, 3.939], [2.288, 10.264, 0.991], [9.007, 2.641, 6.102], [8.287, 5.336, 5.245], [0.202, 0.193, 9.574], [5.177, 1.674, 6.259], [5.65, 0.154, 0.525], [4.047, 4.978, 2.737], [8.281, 0.438, 10.237], [9.98, 7.973, 2.285], [0.167, 4.512, 5.799]], "O": [[9.924, 2.403, 8.687], [7.331, 8.597, 1.003], [5.661, 5.559, 4.859], [9.215, 6.613, 0.304], [2.712, 2.784, 5.088], [6.075, 4.075, 6.833], [1.362, 7.508, 3.483], [7.612, 4.002, 3.099], [9.729, 5.454, 2.824], [5.652, 4.432, 0.687], [9.962, 2.833, 2.388], [7.588, 6.848, 3.011], [8.308, 3.796, 0.667], [2.387, 4.836, 7.612], [10.949, 9.335, 7.402], [9.221, 6.74, 8.663], [8.893, 4.532, 7.609], [0.687, 10.027, 3.268], [6.485, 2.39, 10.743], [7.157, 4.87, 9.509], [5.09, 8.954, 10.167], [9.321, 0.669, 4.37], [10.594, 8.474, 5.061], [0.907, 6.896, 6.886], [6.104, 10.912, 8.752]], "Si": [[2.74, 3.689, 8.732], [2.631, 7.552, 4.554], [1.106, 4.401, 10.963], [9.806, 10.723, 10.639], [1.065, 10.922, 1.935], [4.879, 5.608, 1.472], [10.962, 1.948, 1.434], [5.671, 2.684, 7.512], [4.243, 5.9, 4.161], [0.304, 1.909, 9.412], [5.144, 10.594, 10.02], [8.216, 8.276, 2.365], [10.253, 6.38, 1.534], [6.694, 5.363, 6.085], [8.982, 7.634, 10.03], [6.938, 3.943, 10.794], [8.257, 5.451, 3.542], [8.37, 2.981, 2.088], [8.684, 2.917, 7.789], [3.111, 1.237, 8.306], [1.482, 5.418, 6.36], [0.689, 8.393, 6.317], [7.998, 0.219, 3.401], [0.088, 8.529, 3.468], [7.597, 0.581, 8.569], [0.286, 9.497, 8.998], [8.372, 1.071, 5.741], [7.086, 0.994, 0.442], [5.551, 0.177, 5.488], [2.31, 10.134, 10.341], [3.62, 1.597, 5.552], [9.503, 4.374, 6.036], [3.482, 10.094, 5.883], [7.591, 6.233, 8.627], [6.204, 7.941, 10.956]]}}, "structure_relaxed_by_dft": {"cubic_cell_side_angstrom": 10.979, "positions_angstrom": {"Ba": [[7.87, 8.698, 6.046], [4.808, 9.453, 2.47], [4.069, 7.469, 7.953], [3.858, 2.164, 1.043], [1.344, 4.258, 3.364], [0.467, 1.472, 5.775]], "N": [[2.286, 8.816, 5.712], [1.377, 1.585, 2.316], [7.926, 9.576, 3.309], [0.629, 5.556, 0.994], [7.76, 1.375, 2.022], [7.009, 0.627, 4.728], [0.308, 2.816, 10.91], [5.115, 7.06, 0.888], [9.907, 9.072, 10.027], [6.665, 6.574, 7.232], [1.725, 2.236, 8.562], [4.16, 2.674, 8.414], [2.827, 0.46, 6.8], [3.563, 0.137, 9.617], [2.609, 4.339, 10.278], [7.265, 7.525, 9.731], [2.707, 5.891, 5.219], [1.826, 8.92, 9.329], [5.122, 9.667, 6.207], [10.475, 0.275, 1.133], [8.431, 0.168, 7.143], [3.973, 0.243, 4.525], [7.172, 2.262, 8.267], [4.124, 7.527, 3.897], [2.347, 10.232, 1.018], [8.935, 2.696, 6.094], [8.266, 5.381, 5.241], [0.109, 0.221, 9.508], [5.179, 1.694, 6.226], [5.683, 0.13, 0.525], [4.003, 4.923, 2.721], [8.284, 0.463, 10.224], [9.981, 7.963, 2.267], [0.141, 4.51, 5.832]], "O": [[9.945, 2.472, 8.623], [7.324, 8.588, 1.007], [5.642, 5.518, 4.827], [9.236, 6.599, 0.274], [2.641, 2.779, 5.175], [6.057, 4.094, 6.844], [1.33, 7.455, 3.498], [7.61, 4.005, 3.103], [9.723, 5.455, 2.827], [5.595, 4.434, 0.639], [9.971, 2.842, 2.36], [7.581, 6.86, 2.995], [8.282, 3.835, 0.665], [2.364, 4.82, 7.638], [10.97, 9.356, 7.396], [9.2, 6.786, 8.604], [8.831, 4.578, 7.613], [0.714, 10.0, 3.254], [6.478, 2.393, 10.751], [7.126, 4.879, 9.49], [5.064, 8.932, 10.169], [9.345, 0.724, 4.374], [10.582, 8.475, 5.058], [0.913, 6.898, 6.884], [6.136, 10.861, 8.732]], "Si": [[2.741, 3.662, 8.745], [2.616, 7.522, 4.541], [1.11, 4.386, 10.964], [9.796, 10.722, 10.621], [1.096, 10.907, 1.929], [4.823, 5.592, 1.46], [10.966, 1.933, 1.413], [5.659, 2.689, 7.5], [4.214, 5.854, 4.141], [0.285, 1.917, 9.402], [5.18, 10.571, 10.013], [8.231, 8.279, 2.355], [10.254, 6.368, 1.523], [6.663, 5.375, 6.069], [8.979, 7.634, 10.008], [6.911, 3.956, 10.779], [8.245, 5.465, 3.538], [8.376, 3.001, 2.076], [8.641, 2.954, 7.791], [3.118, 1.206, 8.323], [1.475, 5.408, 6.373], [0.695, 8.399, 6.31], [8.044, 0.234, 3.39], [0.085, 8.517, 3.456], [7.607, 0.59, 8.558], [0.298, 9.525, 9.007], [8.353, 1.111, 5.722], [7.1, 0.999, 0.438], [5.554, 0.196, 5.452], [2.437, 10.03, 10.381], [3.597, 1.599, 5.573], [9.462, 4.414, 6.037], [3.489, 10.084, 5.854], [7.579, 6.235, 8.594], [6.195, 7.918, 10.955]]}}, "run_times": ["melt and quench on the learned potential PET-MAD-S 1.6 (with VASP's single points, to correct its pressure), 6 runs (100 to 103 atoms): 7,738 to 10,565 s each on 4 vCPUs (AMD EPYC).", "r²SCAN+rVV10 relaxation in VASP, 6 runs (100 to 103 atoms): 206 to 799 s each on 16 vCPUs (AMD EPYC, Intel Xeon).", "r²SCAN response to a field in VASP, 4 runs (100 to 103 atoms): 1,222 to 1,851 s each on 16 vCPUs (AMD EPYC).", "r²SCAN+rVV10 force constants in VASP, 4 runs (100 to 103 atoms): 320 to 706 s each on 16 vCPUs (AMD EPYC).", "r²SCAN+rVV10 elastic constants in VASP, 6 runs (100 to 103 atoms): 671 to 1,185 s each on 16 vCPUs (AMD EPYC, Intel Xeon).", "HSE06 levels in VASP, 4 runs (100 to 103 atoms): 178 to 261 s each on 16 vCPUs (AMD EPYC, Intel Xeon).", "r²SCAN optical spectrum in VASP, 4 runs (100 to 103 atoms): 519 to 590 s each on 16 vCPUs (AMD EPYC, Intel Xeon)."]}